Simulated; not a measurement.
{"formula": "Bi(SO4)F", "space_group": "C2/m", "property": "dielectric response", "method": {"name": "r²SCAN perturbation theory, at 0 K", "program": "dft", "known_error": "In our tests of r²SCAN on salts of Pb or Bi, without spin–orbit coupling, the static permittivity was typically 17% from the measured one and up to 68% (12 crystals), and no electronic permittivity under 10 was compared with a measurement."}, "notes": ["The indices and the reflectance, at normal incidence, hold well below the gap and above the vibrations, and the polarisability is by Clausius and Mossotti's relation. A single permittivity is a mean over directions, and the single index and the reflectance follow from the mean electronic permittivity. The principal indices are listed lowest first, and the birefringence is their spread.", "Tensors have x along a and y in the plane of a and b, and a Born tensor is that of the atom at its site's listed position, with a row for each direction of the field. An element's sites are numbered in the structure's order.", "The listed frequencies are harmonic, at Γ and transverse, with each degenerate set given once. Stability away from Γ wasn't calculated.", "The remaining notes are on the crystal's structure and ground state.", "With spin–orbit coupling a gap in r²SCAN is usually too narrow, so it needn't be nearer the real one than the gap without."], "caution": "The crystal's structure or ground state is in some doubt; see the notes after the results.", "values": {"static_permittivity": 15.4, "electronic_permittivity": 3.17, "ionic_permittivity": 12.2, "refractive_index": 1.78, "principal_refractive_indices": [1.753, 1.777, 1.808], "birefringence": 0.055, "reflectance_below_the_gap": 0.079, "electronic_polarisability_Å3_per_formula_unit": 10.3, "static_permittivity_tensor": [[14.4, 0, 1.3], [0, 18.2, 0], [1.3, 0, 13.5]], "electronic_permittivity_tensor": [[3.07, 0, -0.01], [0, 3.27, 0], [-0.01, 0, 3.16]], "born_charges_e": [{"site": "Bi", "mean": 4.84, "tensor": [[4.91, 0, 0.38], [0, 4.99, 0], [0.07, 0, 4.63]]}, {"site": "S", "mean": 4.33, "tensor": [[4.14, 0, -0.69], [0, 4.02, 0], [0.52, 0, 4.82]]}, {"site": "O1", "mean": -1.86, "tensor": [[-0.98, 0, -0.24], [0, -0.84, 0], [-0.66, 0, -3.74]]}, {"site": "O2", "mean": -1.64, "tensor": [[-3.06, 0, -0.12], [0, -0.79, 0], [-0.36, 0, -1.05]]}, {"site": "O3", "mean": -2.15, "tensor": [[-1.33, 0.47, 0.66], [0.57, -3.4, -0.65], [0.53, -0.63, -1.71]]}, {"site": "F", "mean": -1.38, "tensor": [[-2.34, 0, -0.64], [0, -0.56, 0], [-0.63, 0, -1.24]]}], "infrared_active_frequencies_cm-1": [58, 111, 112, 120, 154, 175, 178, 283, 355, 403, 467, 578, 579, 627, 944, 981, 1097, 1206], "permittivity_that_each_adds": [0.22, 2.62, 3.29, 2.23, 1.5, 0.47, 0.31, 0.36, 0.41, 0.0, 0.0, 0.02, 0.0, 0.06, 0.32, 0.04, 0.2, 0.14], "other_optical_frequencies_cm-1": [54, 63, 64, 82, 121, 123, 143, 151, 163, 227, 312, 397, 403, 457, 584, 592, 632, 944, 999, 1102, 1210], "highest_polar_longitudinal_frequency_cm-1": 1291}, "structure": {"cell": {"a": 9.209, "b": 7.071, "c": 6.586, "beta": 106.52}, "sites": [["Bi", "4i", 0.2072, 0, 0.1424], ["S", "4i", 0.3479, 0, 0.7253], ["O", "4i", 0.2408, 0, 0.5124], ["O", "4i", 0.4957, 0, 0.2784], ["O", "8j", 0.1849, 0.3339, 0.1517], ["F", "4i", 0.0233, 0, 0.8226]], "relaxed_in": "r²SCAN", "starting_structure": "a calculated one from the Alexandria database"}, "ground_state": {"method": "r²SCAN", "program": "dft", "energy_above_hull_meV_per_atom": 12, "magnetic_order": "none"}, "notes_on_the_results": {"notes": ["Of the 12.2 that the ions add to the mean permittivity, 3.29 comes from the vibration at 112 cm⁻¹ (kinetic energy 47% O, 33% Bi and 18% S), 2.62 from that at 111 cm⁻¹ (64% O, 23% Bi and 13% S) and 2.23 from that at 120 cm⁻¹ (63% O, 22% Bi and 14% S). The lowest vibration that adds 0.1 or more is at 58 cm⁻¹ (84% O and 14% F), and adds 0.22. The polar vibrations' mean frequency, weighted by what each adds and taken over inverse squares, is 124 cm⁻¹.", "The lowest optical vibration's kinetic energy is 57% F and 42% O, and the highest one's 56% O and 43% S.", "The structure's symmetry forbids piezoelectricity.", "The remaining notes are on the crystal's structure and ground state.", "Another structure of this formula, one built by analogy with a form of YSO₄F, in space group Pnma, lies 9 meV per atom below the crystal.", "Without spin–orbit coupling, a wide gap in r²SCAN of an oxide of Bi is typically within about 10% of the measured edge of absorption."]}, "run_times": {"this_property": ["r²SCAN DFPT Γ-point phonons, permittivity and Born charges with their ground state (14 atoms, 48 k-points, further k-points of its own for the field's response): 33 s on 16 vCPUs (AMD EPYC)."]}}